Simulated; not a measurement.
{"series": "Ions by the loss of O from WO2Iₙ, in the gas", "what_changes": "the number of I ligands, n", "about": "These values are gathered from the members' own records, and the series may have further members that aren't given here. A pair of members is compared in the methods that have both. The methods disagree on it if two put it in opposite orders, each by more than any stated margin, and it's otherwise too close to tell if one is within that margin. Signs are counted likewise. A percentage is null where the mean size is within the margin. Agreement between methods doesn't show that they're right.", "quantities": [{"quantity": "the threshold at 0 K of dissociative attachment, with the electron on what is lost, in eV", "methods_and_checks": ["A threshold is the least energy that an electron has to bring for the parts at rest, with no barrier or resonance calculated, and a negative one means that the step gives out energy. Single points in PySCF, in a triple-zeta basis with diffuse functions (quadruple zeta for CCSD(T)), on ωB97X-D3(BJ) structures, with a shared spin–orbit shift and, unless the value is vertical, zero-point energy. A member may never have been made. Each ion has the lowest form that any start reached. Other isomers weren't searched for, and may lie lower. Thresholds of attachment aren't checked against measurements."], "members": [{"member": "e⁻ + WO2 → WO + O⁻", "note": "The methods disagree on the spin of WO: the singlet is lower in r²SCAN-D4, by up to 0.03 eV. The relaxed WO is taken as the triplet in every method. In ωB97M-V, WO2 is a mixture of spins (⟨S²⟩ is 0.44, against 0.00 for a pure singlet), and no energy is corrected for that.", "ωB97M-V": 5.09, "PBE0-D3(BJ)": 5.38, "r²SCAN-D4": 5.84, "B2GP-PLYP-D3(BJ)": 5.51, "CCSD(T)": 5.32}, {"member": "e⁻ + WO2I → WOI + O⁻", "ωB97M-V": 5.5, "PBE0-D3(BJ)": 5.55, "r²SCAN-D4": 5.83, "B2GP-PLYP-D3(BJ)": 5.95, "CCSD(T)": 5.72}, {"member": "e⁻ + WO2I2 → WOI2 + O⁻", "note": "ωB97M-V is 0.35 eV from CCSD(T) for this value, so the main value is unsure.", "ωB97M-V": 5.28, "PBE0-D3(BJ)": 5.46, "r²SCAN-D4": 5.76, "B2GP-PLYP-D3(BJ)": 5.92, "CCSD(T)": 5.63}], "agreement": {"margin": 0.05, "all methods": {"on_each_member's_sign": {"agree": 3, "disagree": 0}, "on_each_pair's_order": {"agree": 0, "disagree": 1, "too_close_to_tell": 2}}, "PBE0-D3(BJ) against ωB97M-V": {"on_each_member's_sign": {"agree": 3, "disagree": 0}, "on_each_pair's_order": {"agree": 3, "disagree": 0}, "mean_difference": 0.173, "mean_absolute_difference_as_percent_of_the_mean_size": 3.3, "mean_absolute_difference_in_changes_between_members_as_percent_of_their_mean_size": 58.5}, "r²SCAN-D4 against ωB97M-V": {"on_each_member's_sign": {"agree": 3, "disagree": 0}, "on_each_pair's_order": {"agree": 1, "disagree": 1, "too_close_to_tell": 1}, "mean_difference": 0.52, "mean_absolute_difference_as_percent_of_the_mean_size": 9.8, "mean_absolute_difference_in_changes_between_members_as_percent_of_their_mean_size": 102.4}, "B2GP-PLYP-D3(BJ) against ωB97M-V": {"on_each_member's_sign": {"agree": 3, "disagree": 0}, "on_each_pair's_order": {"agree": 2, "disagree": 0, "too_close_to_tell": 1}, "mean_difference": 0.503, "mean_absolute_difference_as_percent_of_the_mean_size": 9.5, "mean_absolute_difference_in_changes_between_members_as_percent_of_their_mean_size": 53.7}, "CCSD(T) against ωB97M-V": {"on_each_member's_sign": {"agree": 3, "disagree": 0}, "on_each_pair's_order": {"agree": 3, "disagree": 0}, "mean_difference": 0.267, "mean_absolute_difference_as_percent_of_the_mean_size": 5.0, "mean_absolute_difference_in_changes_between_members_as_percent_of_their_mean_size": 31.7}}}, {"quantity": "the threshold at 0 K of dissociative ionisation, in eV", "methods_and_checks": ["A threshold is the least energy that an electron has to bring for the parts at rest, with no barrier or resonance calculated, and a negative one means that the step gives out energy. Single points in PySCF, in a triple-zeta basis with diffuse functions (quadruple zeta for CCSD(T)), on ωB97X-D3(BJ) structures, with a shared spin–orbit shift and, unless the value is vertical, zero-point energy. A member may never have been made. Each ion has the lowest form that any start reached. Other isomers weren't searched for, and may lie lower. The check that follows covers only the members that are marked as within it. On 16 measured thresholds of dissociative ionisation (of halomethanes, three hydrides and three carbonyls), ωB97M-V is off by a mean of 0.25 eV (2.1%), which passes the limit of 3% that was set beforehand, as do its trends."], "members": [{"member": "e⁻ + WO2 → WO⁺ + O + 2 e⁻", "note": "CCSD(T) is unsure, since its triples move it by 0.71 eV for this value. In ωB97M-V, WO2 is a mixture of spins (⟨S²⟩ is 0.44, against 0.00 for a pure singlet), and no energy is corrected for that.", "ωB97M-V": 14.63, "PBE0-D3(BJ)": 14.49, "r²SCAN-D4": 14.91, "B2GP-PLYP-D3(BJ)": 14.77, "CCSD(T)": 14.68}, {"member": "e⁻ + WO2I → WOI⁺ + O + 2 e⁻", "ωB97M-V": 15.21, "PBE0-D3(BJ)": 15.1, "r²SCAN-D4": 15.45, "B2GP-PLYP-D3(BJ)": 15.35, "CCSD(T)": 15.28}, {"member": "e⁻ + WO2I2 → WOI2⁺ + O + 2 e⁻", "ωB97M-V": 15.15, "PBE0-D3(BJ)": 15.03, "r²SCAN-D4": 15.29, "B2GP-PLYP-D3(BJ)": 15.26, "CCSD(T)": 15.16}], "agreement": {"margin": 0.05, "all methods": {"on_each_member's_sign": {"agree": 3, "disagree": 0}, "on_each_pair's_order": {"agree": 3, "disagree": 0}}, "PBE0-D3(BJ) against ωB97M-V": {"on_each_member's_sign": {"agree": 3, "disagree": 0}, "on_each_pair's_order": {"agree": 3, "disagree": 0}, "mean_difference": -0.123, "mean_absolute_difference_as_percent_of_the_mean_size": 0.8, "mean_absolute_difference_in_changes_between_members_as_percent_of_their_mean_size": 5.2}, "r²SCAN-D4 against ωB97M-V": {"on_each_member's_sign": {"agree": 3, "disagree": 0}, "on_each_pair's_order": {"agree": 3, "disagree": 0}, "mean_difference": 0.22, "mean_absolute_difference_as_percent_of_the_mean_size": 1.5, "mean_absolute_difference_in_changes_between_members_as_percent_of_their_mean_size": 24.1}, "B2GP-PLYP-D3(BJ) against ωB97M-V": {"on_each_member's_sign": {"agree": 3, "disagree": 0}, "on_each_pair's_order": {"agree": 3, "disagree": 0}, "mean_difference": 0.13, "mean_absolute_difference_as_percent_of_the_mean_size": 0.9, "mean_absolute_difference_in_changes_between_members_as_percent_of_their_mean_size": 5.2}, "CCSD(T) against ωB97M-V": {"on_each_member's_sign": {"agree": 3, "disagree": 0}, "on_each_pair's_order": {"agree": 3, "disagree": 0}, "mean_difference": 0.0433, "mean_absolute_difference_as_percent_of_the_mean_size": 0.3, "mean_absolute_difference_in_changes_between_members_as_percent_of_their_mean_size": 10.3}}}, {"quantity": "the threshold at 0 K of dissociative attachment, with the electron on what remains, in eV", "methods_and_checks": ["A threshold is the least energy that an electron has to bring for the parts at rest, with no barrier or resonance calculated, and a negative one means that the step gives out energy. Single points in PySCF, in a triple-zeta basis with diffuse functions (quadruple zeta for CCSD(T)), on ωB97X-D3(BJ) structures, with a shared spin–orbit shift and, unless the value is vertical, zero-point energy. A member may never have been made. Each ion has the lowest form that any start reached. Other isomers weren't searched for, and may lie lower. Thresholds of attachment aren't checked against measurements."], "members": [{"member": "e⁻ + WO2 → WO⁻ + O", "note": "In ωB97M-V, WO2 is a mixture of spins (⟨S²⟩ is 0.44, against 0.00 for a pure singlet), and no energy is corrected for that.", "ωB97M-V": 5.57, "PBE0-D3(BJ)": 5.7, "r²SCAN-D4": 6.16, "B2GP-PLYP-D3(BJ)": 6.05, "CCSD(T)": 5.78}, {"member": "e⁻ + WO2I → WOI⁻ + O", "note": "The methods disagree on the spin of WOI⁻: the singlet is lower in r²SCAN-D4, by up to 0.04 eV. The relaxed WOI⁻ is taken as the triplet in every method.", "ωB97M-V": 4.95, "PBE0-D3(BJ)": 5.22, "r²SCAN-D4": 5.76, "B2GP-PLYP-D3(BJ)": 5.45, "CCSD(T)": 5.18}, {"member": "e⁻ + WO2I2 → WOI2⁻ + O", "note": "CCSD(T) is unsure, since its triples move it by 0.61 eV for this value.", "ωB97M-V": 4.57, "PBE0-D3(BJ)": 4.87, "r²SCAN-D4": 5.33, "B2GP-PLYP-D3(BJ)": 5.24, "CCSD(T)": 4.87}], "agreement": {"margin": 0.05, "all methods": {"on_each_member's_sign": {"agree": 3, "disagree": 0}, "on_each_pair's_order": {"agree": 3, "disagree": 0}}, "PBE0-D3(BJ) against ωB97M-V": {"on_each_member's_sign": {"agree": 3, "disagree": 0}, "on_each_pair's_order": {"agree": 3, "disagree": 0}, "mean_difference": 0.233, "mean_absolute_difference_as_percent_of_the_mean_size": 4.6, "mean_absolute_difference_in_changes_between_members_as_percent_of_their_mean_size": 17.0}, "r²SCAN-D4 against ωB97M-V": {"on_each_member's_sign": {"agree": 3, "disagree": 0}, "on_each_pair's_order": {"agree": 3, "disagree": 0}, "mean_difference": 0.72, "mean_absolute_difference_as_percent_of_the_mean_size": 14.3, "mean_absolute_difference_in_changes_between_members_as_percent_of_their_mean_size": 22.0}, "B2GP-PLYP-D3(BJ) against ωB97M-V": {"on_each_member's_sign": {"agree": 3, "disagree": 0}, "on_each_pair's_order": {"agree": 3, "disagree": 0}, "mean_difference": 0.55, "mean_absolute_difference_as_percent_of_the_mean_size": 10.9, "mean_absolute_difference_in_changes_between_members_as_percent_of_their_mean_size": 19.0}, "CCSD(T) against ωB97M-V": {"on_each_member's_sign": {"agree": 3, "disagree": 0}, "on_each_pair's_order": {"agree": 3, "disagree": 0}, "mean_difference": 0.247, "mean_absolute_difference_as_percent_of_the_mean_size": 4.9, "mean_absolute_difference_in_changes_between_members_as_percent_of_their_mean_size": 9.0}}}]}